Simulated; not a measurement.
{"formula": "Ba2AuBi3", "space_group": "Pmm2", "property": "plasma frequency and Fermi velocity", "method": {"name": "r²SCAN+rVV10", "program": "The DFT code and BoltzTraP2 26.3.1", "known_error": "In our tests on 28 metals, its plasma frequencies missed the measured ones by 13% in the median and were mostly too high, most of all in the magnets Fe and FeSn, at 1.7 and 2.6 times the measured."}, "notes": ["BoltzTraP2 interpolated the bands from 420 irreducible k-points. The sums over the Fermi surface are at 300 K, without spin–orbit coupling. The plasma frequency is Drude's, unscreened. All electrons are taken to have one mean free path λ, which isn't calculated. Correlations that make electrons heavier are left out."], "structure": {"cell": {"a": 4.78, "b": 4.962, "c": 9.15}, "sites": [["Ba", "1a", 0, 0, 0], ["Ba", "1b", 0, 0.5, 0.4922], ["Au", "1c", 0.5, 0, 0.3209], ["Bi", "1c", 0.5, 0, 0.6269], ["Bi", "1d", 0.5, 0.5, 0.1826], ["Bi", "1d", 0.5, 0.5, 0.8361]], "relaxed_in": "r²SCAN+rVV10", "starting_structure": "a calculated one from the Alexandria database"}, "values": {"plasma_frequency_eV": 2.8, "rms_fermi_velocity_1e5_m_per_s": 5.31, "resistivity_times_mean_free_path_1e-16_ohm_m2": 35.1, "lowest_plasma_frequency_eV": 2.2, "highest_plasma_frequency_eV": 3.49, "resistivity_times_mean_free_path_along_best_axis_1e-16_ohm_m2": 23.7, "resistivity_times_mean_free_path_along_worst_axis_1e-16_ohm_m2": 55.9}, "ground_state": {"method": "r²SCAN+rVV10", "program": "dft", "energy_above_hull_meV_per_atom": 98, "magnetic_order": "none"}, "notes_on_the_results": {"notes": ["The plasma frequency is 3.49 eV along c, 2.56 along a and 2.20 along b, with a root mean square of 2.80. On their own k-mesh, these sums have 0.39 states per eV and atom at the Fermi level.", "The resistivity times λ is 23.7 × 10⁻¹⁶ Ω m² along c, 39.5 along a and 55.9 along b, with a harmonic mean of 35.1."]}, "run_times": {"this_property": ["r²SCAN+rVV10 single point with band energies (6 atoms, 192 k-points, bands at 72 k-points): 26 s on 4 vCPUs (AMD EPYC).", "r²SCAN+rVV10 single point with band energies, 4 runs (6 atoms, 192 k-points): from 13 s (bands at 168 k-points) to 20 s (bands at 320 k-points) on 16 vCPUs (AMD EPYC), summing to 70 s.", "BoltzTraP2, band interpolation and Boltzmann transport, 3 runs (6 atoms, 4 bands): from 5 s (72 irreducible k-points) to 6 s (420 irreducible k-points) on 4 vCPUs (AMD EPYC), summing to 16 s.", "Together these used 21 vCPU-minutes."]}}